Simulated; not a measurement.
{"material": "amorphous SiO₂/largely crystalline HfO₂ with an oxide layer of Hg, at 3.6×10¹⁴ cations/cm²", "family": "thinner and thicker dipole layers between amorphous silica and largely crystalline hafnia", "design": {"dopant": "Hg", "codopant": null, "share": 50, "cations": 4}, "added_cations_1e14_per_cm2": {"Hg": 3.63}, "method": "Learned potentials made this structure. NEP89 quenched the two films, and PET-MAD relaxed them, and then, with every mass set to 25 u, melted the middle of the stack at 5000 K, held it at 3200 K for 4.5 ps, cooled it to 1400 K in 9 ps and then to 100 K, and relaxed it. r²SCAN at 500 eV (PAW, Γ point, dipole correction) then relaxed it for up to 12 steps, towards 0.12 eV/Å. Atoms tagged 0 stayed where the potentials put them, and those tagged 2 moved as one body. The undoped stacks' and crystalline oxides' values were calculated beforehand in the DFT code, with the same PAW files. A threshold shift is the vacuum step of a blank, which is the same stack with a layer of HfO₂, less this stack's. The blank's layer has as many cations as this one. What HSE06 adds to the blank is taken from a blank with eight. No cell was tested for whether bonds still join the silica to the hafnia.", "check_against_measurements": "At this dose the method failed its check. With La, Al and Y, mean shifts from the blank were 0.165 V off, where predicting no shift gives 0.166, though the three came out in the measured order. From the stack with no layer, which wasn't the check's zero, they were 0.05 V off. The measured values were interpolated or scaled from other doses, and the other elements and quantities are unchecked at this one. No measured shift was compared for Hg.", "limits": "There is no silicon channel, gate metal or fixed charge, and the layer was put at the interface by hand. The potentials have no explicit long-range electrostatics. PET-MAD's energies favour large dipoles more than r²SCAN's do, so it probably exaggerates differences between layers. The slab's free faces can set its gap. The melt's height is fixed by an assumed volume for each oxide, which the added thickness mostly repeats.", "note": "This is one small glass. Its step scatters from glass to glass by 0.6 to 1.2 V, depending on the layer, so only the mean of many is a prediction. A state's shares are as the DFT code divides it among the atoms, and another division would give other shares.", "zero_of_the_shifts": "The blank only adds HfO₂ to HfO₂, which should shift nothing, yet its vacuum step lies 0.21 ± 0.05 V from that of the stack with no layer, for an unknown cause. So the zero of these shifts is unsure by about that much, and those from the blank were mostly more negative than the measured ones.", "threshold_shift_of_all_cells_V": {"mean": -0.625, "standard_error": 0.087, "cells": 96, "mean_from_the_stack_with_no_layer": -0.365}, "r2SCAN": {"vacuum_step_hafnia_less_silica_eV": -0.163, "slab_gap_eV": 1.57, "highest_filled_state_shares": {"O": 0.95, "Si": 0.0, "Hf": 0.05, "Hg": 0.0}, "lowest_empty_state_shares": {"O": 0.5, "Si": 0.03, "Hf": 0.02, "Hg": 0.45}, "threshold_shift_V": -1.24, "largest_force_left_eV_per_angstrom": 0.952, "dopants": {"Hg": {"effective_coordination_number": 2.09, "oxygen_bond_angstrom": 2.062, "share_of_its_oxygens_on_Si": 0.71, "share_of_its_oxygens_on_Hf": 0.43}}, "Si_O_Si_bridges": 44, "oxygens_on_one_Si": 8, "O_O_bonds": 0}, "structure_from_the_learned_potentials": {"cell_angstrom": [10.5, 10.5, 27.0], "elements": "O O O Si O Si Si Si Si O O O Si O O Si O O Si O Si O O Si O Si O Si O Si O O O O O Si O O Si O Si O O O O O O Si O O O O O O O Si O Si Si Si Si O Si O O O O O Si O O O O Hf O Hf Hf O O O O O O O O O Hf Hf O O O Hf O Hf O O O O Hf O Hf O O O Hf O Hf Hf O O O O Hf Hf Hf O Hf Hf O Hf O O O Hf Hf Hf O O O Hf O Hf O O O O O O O O Hf O O O Hg O Hg Hg O Hg O O", "tags": "10100111100101111100001100001000111111010101001000010001111010110101010022122122122221112121112222212211211121221221111211112212122111212111122211111111", "positions_angstrom": [[3.143, 5.436, 9.738], [8.64, 5.703, 7.326], [1.829, 9.675, 8.873], [5.654, 4.928, 6.516], [6.681, 10.021, 8.625], [5.454, 0.498, 8.631], [0.606, 4.021, 11.816], [3.968, 6.523, 10.616], [1.754, 4.907, 9.063], [6.353, 4.644, 7.962], [8.553, 8.902, 7.207], [1.404, 2.611, 12.094], [1.719, 0.686, 8.307], [9.008, 2.174, 10.017], [5.934, 8.86, 11.547], [9.006, 0.697, 10.681], [5.389, 1.265, 10.071], [10.34, 0.551, 11.585], [2.967, 1.622, 5.738], [2.766, 3.223, 5.427], [8.082, 9.222, 8.705], [2.188, 3.916, 7.795], [7.703, 7.947, 9.675], [1.353, 1.164, 11.338], [8.873, 7.211, 5.178], [7.969, 4.474, 8.173], [9.904, 9.843, 5.166], [2.728, 4.519, 6.38], [9.485, 3.826, 11.976], [0.227, 0.651, 5.708], [0.451, 7.987, 6.548], [4.494, 1.259, 5.244], [7.52, 6.795, 12.102], [9.161, 10.108, 9.503], [8.367, 4.641, 9.697], [3.13, 8.76, 8.76], [1.59, 1.49, 9.722], [7.01, 6.523, 16.518], [8.563, 2.838, 5.785], [2.316, 0.098, 12.076], [8.208, 5.837, 5.755], [6.931, 3.156, 11.303], [2.876, 1.287, 7.332], [5.296, 1.643, 12.685], [8.455, 3.114, 7.398], [5.592, 3.574, 5.65], [1.078, 5.199, 12.772], [9.53, 8.482, 5.994], [0.432, 0.506, 7.323], [6.58, 5.996, 5.708], [1.726, 0.815, 5.045], [3.411, 8.003, 10.154], [4.114, 5.325, 6.642], [0.811, 6.047, 8.334], [7.326, 1.817, 5.369], [6.685, 7.571, 10.93], [5.557, 6.515, 10.321], [6.291, 1.654, 11.408], [4.022, 6.487, 13.783], [1.43, 6.865, 7.082], [8.444, 3.48, 10.808], [1.761, 5.754, 5.931], [7.251, 6.655, 13.741], [0.855, 4.28, 10.218], [8.563, 4.352, 5.099], [5.625, 6.582, 13.884], [5.712, 1.647, 7.483], [4.279, 9.868, 8.43], [5.797, 2.002, 5.912], [7.592, 0.641, 11.5], [2.737, 7.598, 7.713], [9.898, 2.016, 5.404], [8.295, 3.01, 20.141], [9.769, 10.009, 21.526], [6.913, 10.098, 16.331], [9.77, 3.009, 21.526], [1.931, 8.259, 20.423], [6.926, 8.331, 18.276], [0.564, 4.757, 21.893], [3.044, 6.509, 20.138], [9.387, 10.101, 16.2], [5.765, 6.511, 19.944], [8.623, 1.26, 21.954], [3.372, 4.759, 21.952], [8.293, 6.512, 20.142], [4.125, 10.064, 16.253], [5.568, 3.0, 17.785], [3.024, 8.248, 16.483], [0.564, 8.26, 21.896], [7.898, 5.276, 14.35], [5.764, 10.009, 19.945], [5.536, 10.001, 17.797], [4.409, 4.685, 18.061], [0.322, 6.516, 17.76], [0.518, 3.008, 19.938], [5.812, 1.258, 21.901], [3.046, 3.009, 20.137], [8.624, 8.261, 21.955], [4.518, 3.008, 21.528], [4.412, 1.262, 18.14], [7.182, 1.26, 20.43], [3.371, 1.26, 21.951], [3.583, 4.973, 14.393], [1.662, 10.03, 16.264], [7.183, 4.76, 20.428], [9.538, 6.523, 16.068], [5.564, 6.51, 17.855], [0.283, 9.975, 17.742], [0.515, 10.008, 19.939], [9.651, 4.799, 17.908], [0.516, 6.51, 19.939], [8.625, 4.762, 21.953], [8.142, 8.346, 16.427], [7.18, 8.26, 20.431], [1.934, 4.757, 20.423], [1.693, 1.23, 18.297], [3.006, 4.735, 16.583], [2.959, 1.236, 16.722], [9.383, 2.958, 16.2], [4.515, 10.008, 21.529], [4.414, 8.287, 18.026], [6.912, 2.974, 16.269], [1.689, 4.751, 18.273], [8.147, 4.745, 16.405], [1.932, 1.259, 20.422], [9.769, 6.51, 21.525], [1.698, 8.25, 18.219], [5.813, 4.758, 21.898], [4.161, 2.905, 16.203], [4.516, 6.508, 21.528], [5.768, 3.008, 19.944], [8.229, 1.274, 16.692], [7.874, 7.971, 14.451], [9.661, 8.236, 17.911], [3.371, 8.259, 21.95], [4.177, 6.48, 16.397], [0.564, 1.26, 21.893], [6.958, 1.29, 18.304], [1.697, 2.981, 16.334], [9.68, 1.267, 18.102], [0.266, 3.048, 17.754], [3.043, 10.009, 20.138], [8.292, 10.01, 20.142], [5.812, 8.259, 21.903], [10.46, 6.16, 14.209], [1.698, 6.434, 16.292], [0.869, 8.772, 13.507], [4.507, 3.3, 13.591], [3.666, 6.372, 12.178], [4.166, 9.738, 11.96], [3.244, 7.784, 14.375], [6.937, 4.685, 18.255]]}, "structure_after_r2SCAN": {"cell_angstrom": [10.5, 10.5, 27.0], "elements": "O O O Si O Si Si Si Si O O O Si O O Si O O Si O Si O O Si O Si O Si O Si O O O O O Si O O Si O Si O O O O O O Si O O O O O O O Si O Si Si Si Si O Si O O O O O Si O O O O Hf O Hf Hf O O O O O O O O O Hf Hf O O O Hf O Hf O O O O Hf O Hf O O O Hf O Hf Hf O O O O Hf Hf Hf O Hf Hf O Hf O O O Hf Hf Hf O O O Hf O Hf O O O O O O O O Hf O O O Hg O Hg Hg O Hg O O", "tags": "10100111100101111100001100001000111111010101001000010001111010110101010022122122122221112121112222212211211121221221111211112212122111212111122211111111", "positions_angstrom": [[3.116, 5.44, 9.72], [8.64, 5.703, 7.326], [1.841, 9.687, 8.899], [5.654, 4.928, 6.516], [6.681, 10.021, 8.625], [5.459, 0.501, 8.618], [0.647, 4.005, 11.727], [3.996, 6.519, 10.538], [1.744, 4.897, 9.039], [6.353, 4.644, 7.962], [8.553, 8.902, 7.207], [1.452, 2.6, 12.088], [1.719, 0.686, 8.307], [9.003, 2.146, 10.03], [6.096, 8.768, 11.497], [8.999, 0.676, 10.7], [5.405, 1.26, 10.066], [10.365, 0.552, 11.591], [2.967, 1.622, 5.738], [2.766, 3.223, 5.427], [8.082, 9.222, 8.705], [2.188, 3.916, 7.795], [7.742, 7.887, 9.573], [1.341, 1.192, 11.286], [8.873, 7.211, 5.178], [7.969, 4.474, 8.173], [9.904, 9.843, 5.166], [2.728, 4.519, 6.38], [9.544, 3.786, 11.965], [0.227, 0.651, 5.708], [0.451, 7.987, 6.548], [4.494, 1.259, 5.244], [7.595, 6.614, 11.913], [9.159, 10.083, 9.537], [8.367, 4.614, 9.701], [3.137, 8.768, 8.74], [1.61, 1.506, 9.711], [7.312, 6.463, 16.306], [8.563, 2.838, 5.785], [2.356, 0.05, 11.957], [8.208, 5.837, 5.755], [6.959, 3.134, 11.347], [2.876, 1.287, 7.332], [5.273, 1.586, 12.651], [8.455, 3.114, 7.398], [5.592, 3.574, 5.65], [1.18, 5.284, 12.482], [9.53, 8.482, 5.994], [0.432, 0.506, 7.323], [6.58, 5.996, 5.708], [1.726, 0.815, 5.045], [3.439, 8.022, 10.136], [4.114, 5.325, 6.642], [0.811, 6.047, 8.334], [7.326, 1.817, 5.369], [6.751, 7.453, 10.811], [5.566, 6.502, 10.159], [6.304, 1.637, 11.403], [4.154, 6.506, 13.696], [1.43, 6.865, 7.082], [8.462, 3.47, 10.821], [1.761, 5.754, 5.931], [7.385, 6.563, 13.564], [0.844, 4.157, 10.121], [8.563, 4.352, 5.099], [5.762, 6.525, 13.731], [5.712, 1.647, 7.483], [4.281, 9.878, 8.41], [5.797, 2.002, 5.912], [7.596, 0.621, 11.528], [2.737, 7.598, 7.713], [9.898, 2.016, 5.404], [8.528, 2.968, 19.884], [10.002, 9.968, 21.268], [7.112, 10.06, 16.056], [10.003, 2.968, 21.269], [2.164, 8.217, 20.165], [7.146, 8.31, 17.992], [0.797, 4.716, 21.636], [3.277, 6.467, 19.881], [9.63, 10.058, 15.919], [5.998, 6.469, 19.687], [8.856, 1.219, 21.697], [3.605, 4.718, 21.695], [8.526, 6.471, 19.885], [4.271, 10.034, 16.06], [5.821, 2.977, 17.57], [3.273, 8.139, 16.326], [0.797, 8.218, 21.639], [8.033, 5.186, 14.163], [5.997, 9.968, 19.688], [5.778, 9.956, 17.563], [4.642, 4.667, 17.833], [0.525, 6.504, 17.528], [0.751, 2.967, 19.681], [6.045, 1.217, 21.644], [3.279, 2.968, 19.88], [8.857, 8.22, 21.697], [4.751, 2.966, 21.271], [4.646, 1.252, 17.933], [7.414, 1.219, 20.172], [3.604, 1.218, 21.694], [3.623, 4.982, 14.228], [1.788, 9.926, 15.925], [7.416, 4.719, 20.171], [9.898, 6.729, 15.74], [5.836, 6.469, 17.609], [0.418, 9.93, 17.565], [0.748, 9.966, 19.682], [9.883, 4.794, 17.524], [0.749, 6.468, 19.682], [8.858, 4.72, 21.696], [8.359, 8.31, 16.148], [7.412, 8.219, 20.174], [2.166, 4.716, 20.165], [1.896, 1.125, 17.996], [3.22, 4.704, 16.408], [3.261, 1.263, 16.532], [9.619, 2.877, 15.922], [4.748, 9.967, 21.272], [4.659, 8.223, 17.815], [7.124, 2.912, 16.0], [1.881, 4.695, 18.027], [8.32, 4.616, 16.12], [2.165, 1.218, 20.165], [10.002, 6.468, 21.268], [1.911, 8.287, 17.954], [6.046, 4.717, 21.641], [4.411, 2.89, 15.973], [4.749, 6.466, 21.271], [6.0, 2.967, 19.687], [8.438, 1.215, 16.416], [8.014, 7.907, 14.192], [9.84, 8.208, 17.728], [3.604, 8.218, 21.693], [4.46, 6.448, 16.101], [0.796, 1.219, 21.636], [7.173, 1.242, 18.031], [1.935, 2.95, 16.096], [9.87, 1.221, 17.856], [0.48, 3.007, 17.494], [3.276, 9.968, 19.881], [8.525, 9.969, 19.884], [6.044, 8.218, 21.646], [10.758, 6.102, 14.049], [1.977, 6.406, 16.126], [1.634, 10.046, 13.883], [4.562, 3.34, 13.439], [3.786, 6.368, 12.097], [4.333, 9.638, 11.899], [3.37, 7.858, 14.179], [7.169, 4.615, 17.981]]}, "run_times": ["melt and quench of 2 cells with the learned potential PET-MAD, 64 runs (152 atoms): 1,968 to 5,319 s each on 4 vCPUs (AMD EPYC, Intel Xeon).", "r²SCAN relaxation, 122 runs (152 atoms): 125 to 1,780 s each on 16 vCPUs (AMD EPYC, Intel Xeon).", "HSE06 single point, 4 runs (152 atoms): 335 to 426 s each on 16 vCPUs (AMD EPYC)."]}